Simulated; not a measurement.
{"formula": "NiIn2S4", "space_group": "Imma", "property": "a calculation that gave no result", "of": {"calculation": "magnetocrystalline anisotropy", "settings": {"functional": "r2SCAN", "self-consistent": false}}, "method": {"name": "magnetocrystalline anisotropy, for the crystal as relaxed in r²SCAN", "program": "dft"}, "notes": ["The remaining notes are on the crystal's structure and ground state.", "r²SCAN can choose the wrong magnetic order, or give one to a crystal that really has none."], "caution": "The crystal's structure or ground state is in some doubt; see the notes after the results.", "structure": {"cell": {"a": 7.426, "b": 7.523, "c": 10.489}, "sites": [["Ni", "4c", 0.25, 0.25, 0.25], ["In", "4a", 0, 0, 0], ["In", "4e", 0, 0.25, 0.6332], ["S", "8h", 0, 0.0349, 0.2458], ["S", "8i", 0.2407, 0.25, 0.018]], "relaxed_in": "r²SCAN", "starting_structure": "a calculated one from the Materials Project"}, "ground_state": {"method": "r²SCAN", "program": "dft", "energy_above_hull_meV_per_atom": 0, "magnetic_order": "antiferromagnetic"}, "notes_on_the_results": {"notes": ["The anisotropy is not settled, since the spins' response to spin–orbit coupling comes out unstable. An unstable response may be the method's fault, or the calculated collinear order may be no minimum.", "The remaining notes are on the crystal's structure and ground state.", "Without a U, the gap in r²SCAN of a compound with moments on an open d shell can be several times too narrow."]}, "run_times": {"this_calculation": ["r²SCAN single point with force-theorem magnetic anisotropy, stopped by an error, 3 runs (28 atoms, 3×3×3 k-mesh, spin-polarised): 63 to 84 s each on 16 vCPUs (AMD EPYC), summing to 3.6 min."]}}